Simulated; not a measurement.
{"formula": "La2Ni3PtGe4", "space_group": "P-4m2", "property": "Bader charges", "method": {"name": "r²SCAN, with Bader's analysis of the density", "program": "our DFT code", "known_error": "In our tests on over 100 crystals, our DFT code's and VASP's mean charges of an element differed by 0.01 e in the median, and by about 0.3 e at most, in perchlorates, where our DFT code's match a calculation with all the electrons."}, "notes": ["Sites are numbered by element in the order of the structure's list, and are given only where an element's atoms differ by 0.05 e or more.", "A Bader charge is not an oxidation state: in a salt it's usually smaller, and in an alloy it also counts how the atoms share the space.", "Our own script averages the atoms' charges, and gives any maximum of the density on a bond between two like atoms of a non-metal or metalloid to those atoms.", "Electrons between the atoms, as in an electride, count as an atom's unless the density has a maximum there.", "The values leave out spin–orbit coupling.", "The remaining notes are on the crystal's structure and ground state.", "r²SCAN can give a metal moments that are too large, or that the real one lacks, and can choose the wrong order."], "caution": "The crystal's structure or ground state is in some doubt; see the notes after the results.", "structure": {"cell": {"a": 4.205, "c": 9.949}, "sites": [["La", "2g", 0, 0.5, 0.2564], ["Ni", "1a", 0, 0, 0], ["Ni", "2g", 0, 0.5, 0.6182], ["Pt", "1b", 0.5, 0.5, 0], ["Ge", "1c", 0.5, 0.5, 0.5], ["Ge", "1d", 0, 0, 0.5], ["Ge", "2g", 0, 0.5, 0.8607]], "relaxed_in": "r²SCAN", "starting_structure": "a calculated one from the Alexandria database"}, "values": {"mean_charges_e": {"La": 1.55, "Ni": -0.36, "Pt": -1.08, "Ge": -0.23}, "charges_of_unlike_sites_e": {"Ni1": -0.09, "Ni2": -0.5}, "mean_basin_volumes_Å3": {"La": 20.4, "Ni": 14.5, "Pt": 22.1, "Ge": 17.4}}, "ground_state": {"method": "r²SCAN", "program": "our DFT code", "energy_above_hull_meV_per_atom": 3, "magnetic_order": "ferromagnetic", "kind_of_order_is_decided_in_this_method": false}, "notes_on_the_results": {"notes": ["The remaining notes are on the crystal's structure and ground state.", "The magnetic order is undecided, since the lowest states are too close to rank with confidence."]}, "run_times": {"this_property": ["Our DFT code, r²SCAN single point with Bader charges (10 atoms, 864 k-points, spin-polarised): 66 s on 16 vCPUs (AMD EPYC)."]}}